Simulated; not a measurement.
{"material": "amorphous Tm₀.₆Al₀.₄O₀.₉₁N₀.₃₉ on InGaAs₂", "family": "amorphous insulators on silicon, germanium and other cubic channels", "design": {"channel": "InGaAs2", "host": "Tm", "guest": "Al", "share": 0.4, "nitrogen": 0.3}, "what": "one periodic stack of amorphous Tm₀.₆Al₀.₄O₀.₉₁N₀.₃₉ and InGaAs₂(001), with two interfaces", "formula": "Al27Ga24In24Tm40As40N29O69", "method": "A stack is periodic, with two abrupt interfaces on InGaAs₂(001), and has no native oxide, interlayer, hydrogen or fixed charge. Both of the channel's faces end in Ga and In. The insulator has just enough extra anions to take the electrons of the faces' cut bonds. The channel is an unstrained, ordered cell of eight atoms, and not a random alloy. The insulator was melted and quenched between the faces by the learned potential PET-MAD, with every mass set to 25 u, under restraints that keep the channel whole, its back bonds free of anions, the anions apart and the film unpolarised. Then r²SCAN relaxed it for up to about eight steps at one k-point, with the channel's inner planes held, and lined up the two sides by the potentials at their atoms. The insulator's edges are medians over 6 cells of the glass alone, which PET-MAD quenched and r²SCAN relaxed. They are from PBE0 with 1/ε∞ of exact exchange, in one snapshot of PET-MAD's zero-point and 300 K vibrations. The channel's edges are HSE06's at r²SCAN's lattice, with the valence edge raised as spin–orbit coupling raises r²SCAN's. The code is our DFT code, but for the channel's lattice and spin–orbit shift and the glass's ε∞, which are VASP's.", "check_against_measurements": {"summary": "This method failed its check, against internal photoemission from one group on 12 channels and photoemission from seven groups on silicon. Between channels, a change in the insulator's conduction edge over the channel's valence edge was 0.68 eV off (root mean square), where 0.5 was allowed and predicting no change gives 0.70. A change of insulator was 0.69 eV off for electrons, against 0.64, and 0.87 for holes, against 0.92. Without silica, both were about twice as far off as predicting no change. Against internal photoemission, the conduction edges of insulators other than silica lay 0.5 eV too low on silicon, on average, and 0.5 eV too high on germanium. Barriers for holes were 0.7 eV too high on average, and Al₂O₃'s and HfO₂'s on silicon 0.9 to 2.3 eV too high. Nine of the alloy channels weren't compared, SiGe among them. The channel's gap, which the barrier for electrons subtracts, is unchecked, as are the density, the permittivity and the bonds.", "properties": {}}, "known_limit": "Where our DFT code holds a lanthanide's 4f shell in the core, it uses pslibrary's PAW files with an added f projector. That projector was set by agreement with VASP, so a repeat in VASP isn't wholly independent.", "caveats": ["The potential feels no long-range field, and it sets where the ions near the interface end up, and so the interface's dipole. Melting eight pairs again in r²SCAN moved their mean barriers by up to 0.7 eV, and the standard errors leave that out.", "A stack has a gap if r²SCAN gives it over 0.3 eV at its one k-point. The others are averaged in, and the mean is unsound if they are the majority.", "The learned potential treated Tm as Lu. DFT has Tm with its 4f shell in the core, so the edges leave out any 4f levels.", "By our own rule, a cell is partly crystallised if its cations' strongest Bragg peak is over half a perfect crystal's. Glassy ones have 0.15 to 0.4 of it, and some lie between.", "The hybrid's gaps of these glasses can miss those of real films by about 2 eV either way. Silica's is 9.9 eV against a measured 8.9 (Afanas'ev and Stesmans, 2000)."], "this_stack": {"electron_barrier_ev": 2.457, "hole_barrier_ev": 1.202, "r2scan_gap_at_one_k_point_ev": 0.017}, "mean_of_all_stacks": {"electron_barrier_ev": 2.211, "hole_barrier_ev": 1.447, "percent_with_a_gap": 80.0}, "partly_crystallised": false, "strongest_bragg_peak_of_the_cations": 0.344, "mean_atom_of_the_channel_faces": {"bonds_to_insulator_anions": 1.75, "bonds_to_insulator_cations": 0.25, "bonds_along_the_face": 0.25, "share_with_under_four_bonds": 0.125}, "largest_force_left_ev_angstrom": 0.889, "quench_ps": 13.8, "structure_from_learned_potential": {"lattice_angstrom": [[11.782, 0.0, 0.0], [0.0, 11.782, 0.0], [0.0, 0.0, 32.626]], "sites_fractional": [["Ga", 0.949, 0.0114, 0.4552], ["In", 0.3203, 0.2715, 0.4575], ["Ga", 0.0332, 0.5128, 0.4329], ["In", 0.1794, 0.7296, 0.4586], ["Ga", 0.5699, 0.0005, 0.4612], ["In", 0.6706, 0.2053, 0.4618], ["Ga", 0.4604, 0.5233, 0.447], ["In", 0.7761, 0.7552, 0.4455], ["As", 0.1258, 0.3482, 0.4065], ["As", 0.3982, 0.1125, 0.4102], ["As", 0.0914, 0.8866, 0.4116], ["As", 0.3481, 0.6465, 0.4035], ["As", 0.5941, 0.3754, 0.4129], ["As", 0.8538, 0.1427, 0.4085], ["As", 0.6167, 0.8608, 0.406], ["As", 0.8878, 0.6199, 0.3978], ["Ga", 0.992, 0.2452, 0.3619], ["In", 0.2468, 0.0, 0.3652], ["Ga", 0.0036, 0.7562, 0.3593], ["In", 0.2434, 0.493, 0.3604], ["Ga", 0.4967, 0.2469, 0.3626], ["In", 0.7456, 0.9981, 0.362], ["Ga", 0.4903, 0.7462, 0.3611], ["In", 0.737, 0.4858, 0.3623], ["As", 0.1151, 0.125, 0.316], ["As", 0.385, 0.375, 0.316], ["As", 0.1151, 0.625, 0.316], ["As", 0.385, 0.875, 0.316], ["As", 0.6151, 0.125, 0.316], ["As", 0.885, 0.375, 0.316], ["As", 0.6151, 0.625, 0.316], ["As", 0.885, 0.875, 0.316], ["Ga", 0.0, 0.0, 0.2708], ["In", 0.25, 0.25, 0.2708], ["Ga", 0.0, 0.5, 0.2708], ["In", 0.25, 0.75, 0.2708], ["Ga", 0.5, 0.0, 0.2708], ["In", 0.75, 0.25, 0.2708], ["Ga", 0.5, 0.5, 0.2708], ["In", 0.75, 0.75, 0.2708], ["As", 0.1151, 0.375, 0.2257], ["As", 0.385, 0.125, 0.2257], ["As", 0.1151, 0.875, 0.2257], ["As", 0.385, 0.625, 0.2257], ["As", 0.6151, 0.375, 0.2257], ["As", 0.885, 0.125, 0.2257], ["As", 0.6151, 0.875, 0.2257], ["As", 0.885, 0.625, 0.2257], ["Ga", 0.0, 0.25, 0.1806], ["In", 0.25, 0.0, 0.1806], ["Ga", 0.0, 0.75, 0.1806], ["In", 0.25, 0.5, 0.1806], ["Ga", 0.5, 0.25, 0.1806], ["In", 0.75, 0.0, 0.1806], ["Ga", 0.5, 0.75, 0.1806], ["In", 0.75, 0.5, 0.1806], ["As", 0.1151, 0.125, 0.1354], ["As", 0.385, 0.375, 0.1354], ["As", 0.1151, 0.625, 0.1354], ["As", 0.385, 0.875, 0.1354], ["As", 0.6151, 0.125, 0.1354], ["As", 0.885, 0.375, 0.1354], ["As", 0.6151, 0.625, 0.1354], ["As", 0.885, 0.875, 0.1354], ["Ga", 0.0043, 0.0045, 0.0871], ["In", 0.2502, 0.2502, 0.0912], ["Ga", 0.0014, 0.5018, 0.0902], ["In", 0.2504, 0.754, 0.0863], ["Ga", 0.5073, 0.9943, 0.0903], ["In", 0.7473, 0.2518, 0.0864], ["Ga", 0.5037, 0.4994, 0.0908], ["In", 0.7555, 0.7444, 0.0899], ["As", 0.1358, 0.395, 0.046], ["As", 0.3885, 0.1231, 0.0471], ["As", 0.1303, 0.8944, 0.0379], ["As", 0.3992, 0.6298, 0.0439], ["As", 0.6233, 0.3927, 0.0432], ["As", 0.8969, 0.138, 0.0398], ["As", 0.6367, 0.8824, 0.0436], ["As", 0.9007, 0.6311, 0.0429], ["Ga", 0.0335, 0.2758, 0.9995], ["In", 0.2557, 0.0486, 0.9895], ["Ga", 0.0047, 0.7699, 0.9961], ["In", 0.3228, 0.4547, 0.0024], ["Ga", 0.4704, 0.2785, 0.0097], ["In", 0.8122, 0.9642, 0.9995], ["Ga", 0.5463, 0.7303, 0.0027], ["In", 0.8006, 0.5378, 0.981], ["O", 0.7039, 0.8706, 0.5924], ["Al", 0.8515, 0.319, 0.9273], ["Tm", 0.7449, 0.3502, 0.7811], ["O", 0.3479, 0.7128, 0.7191], ["O", 0.6112, 0.5001, 0.8923], ["Tm", 0.904, 0.7891, 0.9014], ["Al", 0.0529, 0.0408, 0.5492], ["N", 0.1521, 0.8405, 0.6997], ["O", 0.789, 0.6534, 0.6509], ["O", 0.5089, 0.8414, 0.6411], ["O", 0.099, 0.68, 0.9617], ["N", 0.1415, 0.8197, 0.6021], ["N", 0.9223, 0.9693, 0.569], ["Al", 0.8879, 0.6094, 0.6133], ["Al", 0.3079, 0.9791, 0.8026], ["Tm", 0.6876, 0.964, 0.8658], ["Al", 0.0972, 0.9227, 0.7447], ["Tm", 0.3405, 0.89, 0.7005], ["Tm", 0.8732, 0.8409, 0.7963], ["Tm", 0.8716, 0.7754, 0.6988], ["Al", 0.1026, 0.9045, 0.6522], ["N", 0.0959, 0.0594, 0.6541], ["N", 0.5476, 0.6606, 0.7764], ["Tm", 0.2828, 0.4017, 0.639], ["N", 0.0005, 0.1006, 0.499], ["O", 0.3481, 0.4389, 0.4741], ["Al", 0.8253, 0.1868, 0.863], ["Tm", 0.2844, 0.1591, 0.5537], ["O", 0.5114, 0.3206, 0.5828], ["Tm", 0.9244, 0.5709, 0.5254], ["N", 0.0802, 0.1883, 0.5707], ["N", 0.7746, 0.6713, 0.5022], ["O", 0.8795, 0.3938, 0.6729], ["O", 0.7801, 0.5322, 0.8011], ["Al", 0.182, 0.7297, 0.9212], ["O", 0.7804, 0.7193, 0.7536], ["Tm", 0.8071, 0.9939, 0.6329], ["N", 0.9209, 0.7103, 0.5711], ["O", 0.6702, 0.3155, 0.6526], ["N", 0.6765, 0.2073, 0.5294], ["N", 0.4276, 0.6397, 0.8676], ["Tm", 0.5544, 0.8501, 0.7891], ["O", 0.6862, 0.1431, 0.8508], ["Tm", 0.2391, 0.9736, 0.8922], ["O", 0.6722, 0.1889, 0.757], ["Al", 0.0585, 0.1929, 0.9224], ["Tm", 0.8065, 0.5395, 0.8674], ["Al", 0.3898, 0.7847, 0.8671], ["O", 0.0744, 0.8855, 0.7983], ["N", 0.8491, 0.1296, 0.6813], ["O", 0.3834, 0.5063, 0.9438], ["O", 0.1635, 0.6048, 0.7843], ["Tm", 0.1759, 0.6542, 0.7126], ["Tm", 0.9658, 0.5616, 0.7762], ["N", 0.0912, 0.1807, 0.7301], ["Al", 0.3384, 0.5354, 0.8935], ["Tm", 0.6946, 0.3698, 0.5821], ["Tm", 0.1597, 0.6178, 0.6038], ["O", 0.392, 0.2198, 0.7699], ["Al", 0.4886, 0.9261, 0.9258], ["N", 0.2994, 0.5039, 0.5777], ["O", 0.0699, 0.5034, 0.5598], ["O", 0.4535, 0.9992, 0.8], ["O", 0.8485, 0.9026, 0.4772], ["Tm", 0.5838, 0.6881, 0.9048], ["O", 0.4123, 0.214, 0.5103], ["Tm", 0.4814, 0.5015, 0.5656], ["O", 0.3606, 0.473, 0.7649], ["O", 0.8941, 0.1746, 0.9125], ["Al", 0.5261, 0.2112, 0.5448], ["Al", 0.583, 0.9245, 0.6778], ["O", 0.9363, 0.3258, 0.5242], ["Al", 0.9872, 0.8361, 0.5921], ["O", 0.1284, 0.1677, 0.9723], ["Tm", 0.6949, 0.492, 0.6726], ["Tm", 0.2767, 0.1612, 0.7216], ["O", 0.5528, 0.9186, 0.51], ["O", 0.3936, 0.3105, 0.6856], ["O", 0.1941, 0.2902, 0.507], ["O", 0.2484, 0.9851, 0.7526], ["O", 0.5101, 0.2647, 0.9505], ["Al", 0.0563, 0.2389, 0.5146], ["O", 0.947, 0.8632, 0.645], ["O", 0.3809, 0.0631, 0.6804], ["O", 0.2343, 0.0703, 0.8361], ["N", 0.1597, 0.3411, 0.7982], ["Tm", 0.5344, 0.9446, 0.5857], ["Al", 0.8111, 0.2628, 0.6578], ["N", 0.0848, 0.5839, 0.4799], ["O", 0.9541, 0.6964, 0.8241], ["N", 0.9983, 0.3443, 0.9483], ["Al", 0.9979, 0.0972, 0.6978], ["O", 0.5773, 0.6337, 0.6857], ["O", 0.3522, 0.4226, 0.859], ["Tm", 0.5411, 0.1571, 0.8035], ["N", 0.7399, 0.386, 0.9562], ["Tm", 0.7697, 0.0418, 0.7342], ["Tm", 0.8482, 0.1594, 0.5434], ["Al", 0.4965, 0.7034, 0.7234], ["Tm", 0.2816, 0.2639, 0.8411], ["N", 0.869, 0.9296, 0.8587], ["O", 0.9929, 0.6749, 0.7282], ["N", 0.8899, 0.8429, 0.9655], ["O", 0.134, 0.2668, 0.8821], ["N", 0.9408, 0.9575, 0.7365], ["N", 0.1059, 0.3384, 0.6417], ["Tm", 0.4452, 0.7716, 0.5159], ["O", 0.2875, 0.215, 0.6156], ["Tm", 0.4665, 0.5266, 0.8168], ["N", 0.8027, 0.3423, 0.8685], ["Al", 0.688, 0.6043, 0.7659], ["Al", 0.6393, 0.6081, 0.5145], ["O", 0.665, 0.4638, 0.7365], ["N", 0.0988, 0.4559, 0.7264], ["Tm", 0.4714, 0.1826, 0.6414], ["O", 0.2924, 0.8482, 0.8318], ["Tm", 0.0125, 0.3329, 0.8386], ["O", 0.2559, 0.769, 0.5151], ["Al", 0.1352, 0.1886, 0.626], ["O", 0.1973, 0.9973, 0.5446], ["O", 0.0938, 0.812, 0.8882], ["O", 0.6066, 0.0462, 0.6433], ["Tm", 0.6183, 0.7039, 0.6239], ["Tm", 0.022, 0.0213, 0.8439], ["O", 0.5922, 0.0381, 0.9222], ["O", 0.5629, 0.6839, 0.5594], ["Al", 0.0616, 0.3155, 0.7527], ["N", 0.5102, 0.6243, 0.4851], ["O", 0.639, 0.4672, 0.5314], ["Tm", 0.5679, 0.4476, 0.9565], ["N", 0.519, 0.8683, 0.7249], ["O", 0.5184, 0.8058, 0.9548], ["O", 0.9911, 0.4975, 0.8608], ["O", 0.461, 0.1064, 0.5777], ["Tm", 0.8005, 0.8327, 0.5378], ["O", 0.1987, 0.5986, 0.8946], ["O", 0.4625, 0.1977, 0.8695], ["Tm", 0.4809, 0.3605, 0.742], ["Tm", 0.0481, 0.5123, 0.922], ["O", 0.0865, 0.0506, 0.9039], ["O", 0.7069, 0.9394, 0.7949], ["O", 0.7423, 0.7192, 0.8782], ["O", 0.3844, 0.8582, 0.5708], ["O", 0.3057, 0.809, 0.914], ["O", 0.0089, 0.5631, 0.6408], ["O", 0.9335, 0.1659, 0.8272], ["O", 0.6285, 0.6192, 0.9715], ["O", 0.6017, 0.517, 0.6154], ["Al", 0.2111, 0.4652, 0.7705], ["Al", 0.2402, 0.86, 0.5602], ["Tm", 0.6077, 0.3264, 0.8715], ["N", 0.3669, 0.0354, 0.9355], ["Tm", 0.1314, 0.7323, 0.8286], ["Tm", 0.2132, 0.4744, 0.5188], ["O", 0.9305, 0.3665, 0.7765], ["O", 0.8364, 0.2447, 0.6019], ["O", 0.8918, 0.5975, 0.9258], ["O", 0.2306, 0.5661, 0.659], ["Al", 0.4786, 0.1429, 0.9204], ["N", 0.5699, 0.3604, 0.8088], ["Al", 0.0299, 0.4399, 0.6754], ["N", 0.5239, 0.8616, 0.873], ["O", 0.734, 0.9082, 0.6867], ["O", 0.843, 0.4891, 0.5842], ["Tm", 0.9864, 0.3649, 0.5905]]}, "structure_after_r2scan": {"lattice_angstrom": [[11.782, 0.0, 0.0], [0.0, 11.782, 0.0], [0.0, 0.0, 32.626]], "sites_fractional": [["Ga", 0.9381, 0.0179, 0.4561], ["In", 0.3194, 0.2739, 0.4605], ["Ga", 0.0336, 0.5072, 0.4343], ["In", 0.1725, 0.724, 0.4608], ["Ga", 0.6484, 0.9721, 0.4721], ["In", 0.6553, 0.2078, 0.463], ["Ga", 0.4617, 0.5217, 0.4478], ["In", 0.7384, 0.7114, 0.4445], ["As", 0.1282, 0.3452, 0.4074], ["As", 0.4007, 0.1206, 0.4105], ["As", 0.0832, 0.8841, 0.4139], ["As", 0.344, 0.6462, 0.405], ["As", 0.59, 0.3742, 0.4115], ["As", 0.8507, 0.1487, 0.4077], ["As", 0.6156, 0.8594, 0.4067], ["As", 0.8879, 0.614, 0.3982], ["Ga", 0.9931, 0.246, 0.3615], ["In", 0.2464, 0.0013, 0.3677], ["Ga", 0.001, 0.755, 0.3603], ["In", 0.243, 0.492, 0.361], ["Ga", 0.4934, 0.2464, 0.3614], ["In", 0.7469, 0.9975, 0.3626], ["Ga", 0.4855, 0.7446, 0.3619], ["In", 0.7371, 0.4839, 0.362], ["As", 0.1151, 0.125, 0.316], ["As", 0.385, 0.375, 0.316], ["As", 0.1151, 0.625, 0.316], ["As", 0.385, 0.875, 0.316], ["As", 0.6151, 0.125, 0.316], ["As", 0.885, 0.375, 0.316], ["As", 0.6151, 0.625, 0.316], ["As", 0.885, 0.875, 0.316], ["Ga", 0.0, 0.0, 0.2708], ["In", 0.25, 0.25, 0.2708], ["Ga", 0.0, 0.5, 0.2708], ["In", 0.25, 0.75, 0.2708], ["Ga", 0.5, 0.0, 0.2708], ["In", 0.75, 0.25, 0.2708], ["Ga", 0.5, 0.5, 0.2708], ["In", 0.75, 0.75, 0.2708], ["As", 0.1151, 0.375, 0.2257], ["As", 0.385, 0.125, 0.2257], ["As", 0.1151, 0.875, 0.2257], ["As", 0.385, 0.625, 0.2257], ["As", 0.6151, 0.375, 0.2257], ["As", 0.885, 0.125, 0.2257], ["As", 0.6151, 0.875, 0.2257], ["As", 0.885, 0.625, 0.2257], ["Ga", 0.0, 0.25, 0.1806], ["In", 0.25, 0.0, 0.1806], ["Ga", 0.0, 0.75, 0.1806], ["In", 0.25, 0.5, 0.1806], ["Ga", 0.5, 0.25, 0.1806], ["In", 0.75, 0.0, 0.1806], ["Ga", 0.5, 0.75, 0.1806], ["In", 0.75, 0.5, 0.1806], ["As", 0.1151, 0.125, 0.1354], ["As", 0.385, 0.375, 0.1354], ["As", 0.1151, 0.625, 0.1354], ["As", 0.385, 0.875, 0.1354], ["As", 0.6151, 0.125, 0.1354], ["As", 0.885, 0.375, 0.1354], ["As", 0.6151, 0.625, 0.1354], ["As", 0.885, 0.875, 0.1354], ["Ga", 0.0087, 0.9966, 0.0884], ["In", 0.2523, 0.2462, 0.0915], ["Ga", 0.0013, 0.5001, 0.0919], ["In", 0.2494, 0.7527, 0.0877], ["Ga", 0.5066, 0.9928, 0.0907], ["In", 0.7589, 0.2389, 0.0884], ["Ga", 0.501, 0.5082, 0.0899], ["In", 0.7518, 0.7498, 0.0907], ["As", 0.1287, 0.3884, 0.0486], ["As", 0.3838, 0.1128, 0.0477], ["As", 0.1281, 0.8863, 0.0387], ["As", 0.3907, 0.6252, 0.0435], ["As", 0.6466, 0.3539, 0.0317], ["As", 0.9009, 0.1258, 0.0425], ["As", 0.6336, 0.8854, 0.0437], ["As", 0.8975, 0.6309, 0.0478], ["Ga", 0.0253, 0.2641, 0.0042], ["In", 0.2441, 0.041, 0.9913], ["Ga", 0.9983, 0.7622, 0.999], ["In", 0.3068, 0.4442, 0.005], ["Ga", 0.4729, 0.2578, 0.0079], ["In", 0.8105, 0.9635, 0.9988], ["Ga", 0.5377, 0.7333, 0.0062], ["In", 0.786, 0.5552, 0.9867], ["O", 0.702, 0.8562, 0.5973], ["Al", 0.8246, 0.3079, 0.9415], ["Tm", 0.7258, 0.3248, 0.7843], ["O", 0.3432, 0.7032, 0.725], ["O", 0.5965, 0.4947, 0.9007], ["Tm", 0.8915, 0.7805, 0.9033], ["Al", 0.0488, 0.0297, 0.5505], ["N", 0.1471, 0.8272, 0.7001], ["O", 0.7801, 0.6414, 0.6503], ["O", 0.501, 0.8254, 0.6422], ["O", 0.0874, 0.6641, 0.9661], ["N", 0.1383, 0.8137, 0.6029], ["N", 0.9174, 0.9584, 0.5704], ["Al", 0.8821, 0.5984, 0.6146], ["Al", 0.2856, 0.9681, 0.8065], ["Tm", 0.6738, 0.9534, 0.8691], ["Al", 0.0584, 0.8685, 0.7461], ["Tm", 0.3304, 0.8861, 0.7082], ["Tm", 0.8629, 0.8357, 0.8016], ["Tm", 0.8605, 0.7557, 0.6979], ["Al", 0.0982, 0.894, 0.6536], ["N", 0.079, 0.0503, 0.6582], ["N", 0.5446, 0.645, 0.7776], ["Tm", 0.2762, 0.3898, 0.6422], ["N", 0.0003, 0.0928, 0.5006], ["O", 0.3565, 0.4406, 0.4803], ["Al", 0.7987, 0.1867, 0.8755], ["Tm", 0.2782, 0.1478, 0.5563], ["O", 0.504, 0.3096, 0.5845], ["Tm", 0.9217, 0.5607, 0.5277], ["N", 0.0754, 0.176, 0.5732], ["N", 0.7735, 0.6642, 0.5041], ["O", 0.871, 0.3803, 0.6723], ["O", 0.7575, 0.5107, 0.8067], ["Al", 0.1693, 0.7128, 0.9252], ["O", 0.7904, 0.6273, 0.7394], ["Tm", 0.8063, 0.9794, 0.6345], ["N", 0.9174, 0.6985, 0.573], ["O", 0.662, 0.3039, 0.6537], ["N", 0.6665, 0.1977, 0.5299], ["N", 0.4104, 0.6296, 0.8688], ["Tm", 0.5343, 0.8341, 0.7942], ["O", 0.6675, 0.1366, 0.856], ["Tm", 0.212, 0.9573, 0.8959], ["O", 0.6506, 0.1681, 0.7612], ["Al", 0.0363, 0.1843, 0.9268], ["Tm", 0.7861, 0.5306, 0.8721], ["Al", 0.37, 0.7743, 0.8705], ["O", 0.0555, 0.8767, 0.8027], ["N", 0.8334, 0.1156, 0.6844], ["O", 0.3661, 0.5027, 0.9464], ["O", 0.1524, 0.5938, 0.7893], ["Tm", 0.1756, 0.6439, 0.7173], ["Tm", 0.9342, 0.5597, 0.7769], ["N", 0.0704, 0.1792, 0.7311], ["Al", 0.3221, 0.5252, 0.8951], ["Tm", 0.6884, 0.3582, 0.5845], ["Tm", 0.1523, 0.6092, 0.6079], ["O", 0.3714, 0.2094, 0.7756], ["Al", 0.4692, 0.9175, 0.9277], ["N", 0.2932, 0.4956, 0.5818], ["O", 0.0647, 0.4923, 0.5636], ["O", 0.4321, 0.984, 0.8035], ["O", 0.8077, 0.9463, 0.4832], ["Tm", 0.5666, 0.684, 0.908], ["O", 0.4054, 0.2028, 0.5118], ["Tm", 0.4745, 0.4877, 0.5691], ["O", 0.3396, 0.4598, 0.7665], ["O", 0.8645, 0.1613, 0.9249], ["Al", 0.5175, 0.2009, 0.5468], ["Al", 0.5759, 0.9038, 0.6794], ["O", 0.9302, 0.312, 0.5264], ["Al", 0.9826, 0.8251, 0.5928], ["O", 0.1183, 0.1613, 0.9745], ["Tm", 0.6912, 0.4801, 0.6761], ["Tm", 0.2603, 0.1491, 0.7269], ["O", 0.5938, 0.8936, 0.5188], ["O", 0.3819, 0.2949, 0.689], ["O", 0.1895, 0.2854, 0.5094], ["O", 0.2383, 0.9792, 0.7559], ["O", 0.4978, 0.2609, 0.9477], ["Al", 0.0533, 0.2299, 0.5176], ["O", 0.9435, 0.8494, 0.6465], ["O", 0.366, 0.0541, 0.6847], ["O", 0.2112, 0.0596, 0.84], ["N", 0.1401, 0.3273, 0.7999], ["Tm", 0.5335, 0.9344, 0.5891], ["Al", 0.8006, 0.2478, 0.6592], ["N", 0.0804, 0.5772, 0.4821], ["O", 0.9285, 0.6846, 0.8292], ["N", 0.9758, 0.3337, 0.9553], ["Al", 0.9787, 0.0786, 0.7036], ["O", 0.5697, 0.6208, 0.6873], ["O", 0.3425, 0.4074, 0.8634], ["Tm", 0.5196, 0.1419, 0.8082], ["N", 0.7214, 0.3827, 0.9805], ["Tm", 0.7459, 0.0241, 0.7351], ["Tm", 0.841, 0.1448, 0.5427], ["Al", 0.4929, 0.6932, 0.7251], ["Tm", 0.2637, 0.2509, 0.8444], ["N", 0.8588, 0.9224, 0.861], ["O", 0.9931, 0.7208, 0.7455], ["N", 0.8815, 0.8312, 0.9686], ["O", 0.1115, 0.2591, 0.886], ["N", 0.9217, 0.9489, 0.7391], ["N", 0.0978, 0.3289, 0.6451], ["Tm", 0.4515, 0.7676, 0.515], ["O", 0.2784, 0.2005, 0.6191], ["Tm", 0.448, 0.5169, 0.8173], ["N", 0.7707, 0.3377, 0.8875], ["Al", 0.6732, 0.568, 0.766], ["Al", 0.6372, 0.5973, 0.5168], ["O", 0.6448, 0.4324, 0.7384], ["N", 0.074, 0.457, 0.7303], ["Tm", 0.4601, 0.1677, 0.6452], ["O", 0.27, 0.8377, 0.8363], ["Tm", 0.9937, 0.3287, 0.842], ["O", 0.2577, 0.7547, 0.5161], ["Al", 0.1257, 0.1783, 0.6293], ["O", 0.1927, 0.9859, 0.5446], ["O", 0.0794, 0.7965, 0.8936], ["O", 0.5951, 0.0307, 0.6481], ["Tm", 0.6118, 0.6892, 0.6252], ["Tm", 0.0053, 0.0276, 0.8441], ["O", 0.5728, 0.029, 0.9249], ["O", 0.5536, 0.6685, 0.5591], ["Al", 0.0385, 0.3143, 0.7546], ["N", 0.531, 0.6313, 0.4784], ["O", 0.6312, 0.4569, 0.5324], ["Tm", 0.5402, 0.452, 0.9601], ["N", 0.5162, 0.8566, 0.7278], ["O", 0.5039, 0.8013, 0.958], ["O", 0.9679, 0.4881, 0.867], ["O", 0.4557, 0.0961, 0.5801], ["Tm", 0.7852, 0.8296, 0.5394], ["O", 0.1814, 0.5833, 0.8976], ["O", 0.438, 0.1822, 0.8707], ["Tm", 0.4648, 0.3461, 0.7451], ["Tm", 0.0288, 0.5001, 0.9275], ["O", 0.0611, 0.0441, 0.9061], ["O", 0.6908, 0.9164, 0.7992], ["O", 0.7252, 0.7148, 0.8826], ["O", 0.3844, 0.8576, 0.5679], ["O", 0.2906, 0.7952, 0.9182], ["O", 0.999, 0.5612, 0.6465], ["O", 0.9011, 0.1707, 0.8369], ["O", 0.6165, 0.6173, 0.9765], ["O", 0.5986, 0.5039, 0.6175], ["Al", 0.1908, 0.455, 0.7744], ["Al", 0.2385, 0.8499, 0.5604], ["Tm", 0.5749, 0.3198, 0.8764], ["N", 0.3475, 0.0255, 0.9371], ["Tm", 0.1098, 0.7197, 0.8326], ["Tm", 0.2093, 0.4691, 0.5223], ["O", 0.9102, 0.3589, 0.78], ["O", 0.8267, 0.2262, 0.603], ["O", 0.8701, 0.5851, 0.9314], ["O", 0.222, 0.5528, 0.6636], ["Al", 0.4594, 0.1316, 0.9215], ["N", 0.5522, 0.3487, 0.8125], ["Al", 0.0187, 0.4314, 0.6776], ["N", 0.5038, 0.8522, 0.8757], ["O", 0.7276, 0.8837, 0.6874], ["O", 0.838, 0.4771, 0.5859], ["Tm", 0.9776, 0.35, 0.5926]]}, "definitions": "The barrier for holes is the channel's valence edge less the insulator's, and that for electrons is the insulator's conduction edge less the channel's. By our own rule, the glass's valence edge passes over one filled level for every 20 anions, which in oxides usually puts it 0.2 to 0.7 eV under the highest, and with nitrogen can put it further. Its conduction edge passes over up to as many empty levels that are spread over fewer than ten atoms.", "run_times": ["r²SCAN and HSE06 on the channel's crystal in our DFT code (8 atoms): 279 s on 16 vCPUs (AMD EPYC).", "melt, quench and vibrations of the glass with PET-MAD, 6 runs (115 atoms): 2,224 to 2,923 s each on 4 vCPUs (AMD EPYC).", "r²SCAN relaxation of the glass in our DFT code, 6 runs (115 atoms): 216 to 487 s each on 16 vCPUs (AMD EPYC, Intel Xeon).", "levels of the glass in our DFT code, once with HSE06 and twice with dielectric-dependent PBE0, 6 runs (115 atoms): 228 to 716 s each on 16 vCPUs (AMD EPYC, Intel Xeon).", "melt and quench of the insulator on the channel with PET-MAD, 10 runs (253 atoms): 546 to 1,630 s each on 16 vCPUs (AMD EPYC, Intel Xeon).", "r²SCAN relaxation of the stack in our DFT code, 10 runs (253 atoms): 312 to 1,015 s each on 16 vCPUs (Intel Xeon)."]}